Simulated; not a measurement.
{"material": "amorphous Hf₀.₇Si₀.₃O₂ on monolayer MoSe₂", "family": "amorphous insulators on monolayer channels", "design": {"channel": "MoSe2", "host": "Hf", "guest": "Si", "share": 0.3, "nitrogen": 0}, "what": "one cell of amorphous Hf₀.₇Si₀.₃O₂", "formula": "Hf24O68Si10", "method": "Quenched from the melt with the learned potential PET-MAD, which also gave the vibrations, and relaxed with its cell in r²SCAN (our DFT code). The gap with vibrations is from one snapshot, so its difference from the gap at rest is noisy. A gap is at Γ. It passes over one filled level for every 20 anions, and up to as many empty ones that are spread over fewer than ten atoms. The optical permittivity is from r²SCAN in VASP.", "check_against_measurements": {"summary": "This method failed its check, against 20 barriers for holes by photoemission on MoS₂ and WS₂ of one or more layers. A change of insulator was 1.31 eV off (root mean square), where 0.5 was allowed and predicting no change gives 1.28. The values were 1.0 eV off, and the worst, one each of TiO₂ and ZnO, 2.5 eV. Three changes of channel on silica were 0.95 eV off, against 0.57. Six conduction edges by internal photoemission were from 0.4 eV too low to 1.4 eV too high. These figures are from before hydrogen was tethered to the anions in the melt. The channel's gap, which the barrier for electrons subtracts, is unchecked, as are the density, the permittivity and the bonds.", "properties": {}}, "caveats": ["By our own rule, a cell is partly crystallised if its cations' strongest Bragg peak is over half a perfect crystal's. Glassy ones have 0.15 to 0.4 of it, and some lie between.", "The hybrid's gaps of these glasses can miss those of real films by about 2 eV either way. Silica's is 9.9 eV against a measured 8.9 (Afanas'ev and Stesmans, 2000)."], "quench_ps": 14.1, "partly_crystallised": false, "density_g_cm3": 6.604, "optical_permittivity_zz": 3.335, "gap_ev": {"r2scan": 4.815, "hse06": 5.92, "dielectric_dependent_pbe0": 7.165, "dielectric_dependent_pbe0_with_vibrations": 7.332}, "cations": {"Hf": {"anions_around": 6.292, "median_bond_angstrom": 2.111}, "Si": {"anions_around": 4.1, "median_bond_angstrom": 1.637}}, "largest_force_left_ev_angstrom": 0.042, "structure_from_learned_potential": {"lattice_angstrom": [[11.352, 0.0, 0.0], [0.0, 11.352, 0.0], [0.0, 0.0, 11.352]], "sites_fractional": [["O", 0.9806, 0.854, 0.0654], ["O", 0.5821, 0.674, 0.306], ["O", 0.6904, 0.0861, 0.0151], ["O", 0.7162, 0.6487, 0.7675], ["Hf", 0.9339, 0.2905, 0.5798], ["Si", 0.7814, 0.4754, 0.4977], ["O", 0.2414, 0.0527, 0.2573], ["Hf", 0.3232, 0.414, 0.1834], ["O", 0.6304, 0.0374, 0.2546], ["O", 0.3781, 0.6668, 0.5049], ["Hf", 0.8986, 0.8788, 0.2229], ["O", 0.521, 0.08, 0.827], ["Si", 0.2279, 0.1697, 0.182], ["O", 0.3258, 0.4524, 0.6361], ["O", 0.1352, 0.1574, 0.0756], ["Hf", 0.2273, 0.6326, 0.3989], ["Hf", 0.7823, 0.356, 0.1854], ["Hf", 0.2494, 0.8941, 0.8578], ["O", 0.8401, 0.2636, 0.0503], ["Hf", 0.5622, 0.9782, 0.956], ["O", 0.6969, 0.9147, 0.4115], ["Si", 0.072, 0.357, 0.3263], ["O", 0.4735, 0.8974, 0.4319], ["Hf", 0.0162, 0.5759, 0.1928], ["O", 0.9218, 0.7059, 0.2521], ["O", 0.9035, 0.0891, 0.8993], ["O", 0.451, 0.0039, 0.6232], ["O", 0.0535, 0.9149, 0.3137], ["O", 0.4009, 0.8645, 0.9495], ["O", 0.1853, 0.5366, 0.7932], ["O", 0.1187, 0.4902, 0.3542], ["O", 0.0301, 0.2756, 0.4342], ["O", 0.8988, 0.0493, 0.1174], ["Hf", 0.5674, 0.8596, 0.2832], ["O", 0.7423, 0.9932, 0.6799], ["O", 0.5283, 0.4178, 0.8394], ["O", 0.3814, 0.4547, 0.0214], ["O", 0.7332, 0.8251, 0.1989], ["O", 0.5131, 0.5813, 0.6578], ["O", 0.2947, 0.049, 0.7867], ["Si", 0.4827, 0.5137, 0.9334], ["Hf", 0.6957, 0.6618, 0.1186], ["Hf", 0.2254, 0.5791, 0.9686], ["Hf", 0.3247, 0.894, 0.5346], ["O", 0.9753, 0.8967, 0.5933], ["O", 0.0398, 0.6091, 0.0207], ["O", 0.1864, 0.2896, 0.2649], ["Si", 0.7436, 0.7584, 0.8569], ["O", 0.3697, 0.5224, 0.3234], ["Hf", 0.9046, 0.9863, 0.7297], ["Si", 0.4127, 0.7925, 0.0755], ["O", 0.0673, 0.9344, 0.8487], ["O", 0.9533, 0.1203, 0.6071], ["O", 0.1809, 0.4779, 0.1184], ["O", 0.3905, 0.602, 0.8592], ["O", 0.4941, 0.2317, 0.3359], ["O", 0.7981, 0.704, 0.9785], ["O", 0.9662, 0.3915, 0.237], ["Hf", 0.5077, 0.5767, 0.4317], ["Hf", 0.5345, 0.1745, 0.1748], ["O", 0.5805, 0.5764, 0.0139], ["O", 0.8588, 0.8363, 0.8198], ["O", 0.1964, 0.0087, 0.5206], ["Hf", 0.995, 0.7466, 0.9135], ["O", 0.5322, 0.4102, 0.5025], ["O", 0.0164, 0.3652, 0.7031], ["O", 0.6153, 0.326, 0.1403], ["O", 0.163, 0.6218, 0.569], ["Hf", 0.4733, 0.3877, 0.6747], ["Si", 0.8255, 0.1272, 0.0178], ["O", 0.6693, 0.116, 0.4841], ["O", 0.1732, 0.7358, 0.8928], ["O", 0.3865, 0.8508, 0.2071], ["O", 0.3, 0.8091, 0.6957], ["O", 0.7584, 0.3459, 0.5679], ["O", 0.8039, 0.5268, 0.1479], ["Si", 0.4178, 0.0941, 0.732], ["O", 0.3298, 0.6794, 0.0723], ["O", 0.7524, 0.2117, 0.3091], ["Hf", 0.2075, 0.8758, 0.2289], ["O", 0.2446, 0.8112, 0.3997], ["Si", 0.7328, 0.0599, 0.3598], ["O", 0.3525, 0.2387, 0.1453], ["O", 0.6973, 0.5859, 0.5375], ["O", 0.5551, 0.7962, 0.0943], ["O", 0.4267, 0.2231, 0.6754], ["O", 0.4673, 0.0449, 0.0835], ["Hf", 0.6299, 0.28, 0.4257], ["Hf", 0.6167, 0.9503, 0.5661], ["Si", 0.6357, 0.654, 0.6528], ["Hf", 0.0477, 0.5362, 0.6775], ["O", 0.9187, 0.4921, 0.5279], ["Hf", 0.3187, 0.6202, 0.6887], ["O", 0.873, 0.0244, 0.357], ["O", 0.6061, 0.7824, 0.609], ["O", 0.1972, 0.9244, 0.0481], ["O", 0.6334, 0.8411, 0.8699], ["O", 0.9628, 0.6377, 0.7783], ["Hf", 0.0285, 0.0032, 0.4749], ["O", 0.1546, 0.6898, 0.2426], ["Hf", 0.0463, 0.018, 0.0112], ["O", 0.7292, 0.4371, 0.3686]]}, "structure_after_r2scan": {"lattice_angstrom": [[11.369, -0.054, -0.121], [-0.054, 11.36, 0.053], [-0.121, 0.053, 11.006]], "sites_fractional": [["O", 0.0332, 0.8584, 0.0796], ["O", 0.6137, 0.6719, 0.3114], ["O", 0.709, 0.102, 0.9471], ["O", 0.7211, 0.6545, 0.7924], ["Hf", 0.9247, 0.2811, 0.5864], ["Si", 0.7801, 0.4736, 0.5139], ["O", 0.2051, 0.0474, 0.2304], ["Hf", 0.3222, 0.4041, 0.2339], ["O", 0.6033, 0.0551, 0.2535], ["O", 0.3538, 0.668, 0.5355], ["Hf", 0.8908, 0.887, 0.2052], ["O", 0.5334, 0.0448, 0.7388], ["Si", 0.2135, 0.1707, 0.1587], ["O", 0.3198, 0.4621, 0.6659], ["O", 0.1276, 0.1742, 0.042], ["Hf", 0.2118, 0.6061, 0.4252], ["Hf", 0.7869, 0.3427, 0.1873], ["Hf", 0.2619, 0.9097, 0.8387], ["O", 0.86, 0.2572, 0.0534], ["Hf", 0.5748, 0.9985, 0.9081], ["O", 0.6773, 0.9288, 0.4135], ["Si", 0.0822, 0.342, 0.3416], ["O", 0.4749, 0.8121, 0.4218], ["Hf", 0.9804, 0.5726, 0.1907], ["O", 0.8762, 0.71, 0.229], ["O", 0.9283, 0.1061, 0.8723], ["O", 0.4315, 0.0081, 0.5484], ["O", 0.042, 0.8982, 0.3085], ["O", 0.4173, 0.8717, 0.9354], ["O", 0.1829, 0.5163, 0.8373], ["O", 0.1866, 0.4284, 0.3947], ["O", 0.0268, 0.2564, 0.4421], ["O", 0.896, 0.0324, 0.0815], ["Hf", 0.5624, 0.8632, 0.2732], ["O", 0.7475, 0.9875, 0.6888], ["O", 0.5068, 0.4098, 0.8634], ["O", 0.3932, 0.4708, 0.0728], ["O", 0.7171, 0.8544, 0.1804], ["O", 0.5159, 0.5892, 0.6827], ["O", 0.3054, 0.0614, 0.7495], ["Si", 0.4882, 0.5102, 0.9648], ["Hf", 0.7024, 0.6652, 0.1429], ["Hf", 0.2366, 0.5784, 0.0036], ["Hf", 0.3232, 0.8606, 0.5101], ["O", 0.9673, 0.8866, 0.5782], ["O", 0.06, 0.626, 0.0368], ["O", 0.1733, 0.2688, 0.258], ["Si", 0.7598, 0.7614, 0.8812], ["O", 0.3758, 0.5483, 0.3357], ["Hf", 0.9149, 0.9785, 0.7196], ["Si", 0.4066, 0.8153, 0.0726], ["O", 0.0763, 0.9323, 0.8277], ["O", 0.9499, 0.1097, 0.5979], ["O", 0.1879, 0.4841, 0.1522], ["O", 0.3943, 0.6074, 0.8978], ["O", 0.4805, 0.2949, 0.3137], ["O", 0.8223, 0.71, 0.0022], ["O", 0.9747, 0.3971, 0.2605], ["Hf", 0.5039, 0.618, 0.442], ["Hf", 0.5188, 0.1883, 0.1576], ["O", 0.605, 0.5648, 0.0242], ["O", 0.8728, 0.8355, 0.8298], ["O", 0.1903, 0.975, 0.5019], ["Hf", 0.0178, 0.7447, 0.9071], ["O", 0.5298, 0.439, 0.5097], ["O", 0.015, 0.3387, 0.7183], ["O", 0.6304, 0.3099, 0.1157], ["O", 0.1511, 0.6127, 0.6012], ["Hf", 0.4702, 0.4015, 0.6847], ["Si", 0.8399, 0.1335, 0.9868], ["O", 0.6524, 0.1247, 0.4883], ["O", 0.1933, 0.734, 0.8625], ["O", 0.3926, 0.9049, 0.1897], ["O", 0.3198, 0.8172, 0.6908], ["O", 0.7483, 0.3446, 0.5848], ["O", 0.8063, 0.513, 0.1525], ["Si", 0.415, 0.0959, 0.6666], ["O", 0.287, 0.7345, 0.0939], ["O", 0.7418, 0.2184, 0.3205], ["Hf", 0.1953, 0.8742, 0.2041], ["O", 0.244, 0.7816, 0.3592], ["Si", 0.7163, 0.0701, 0.3598], ["O", 0.3411, 0.2343, 0.1382], ["O", 0.7086, 0.5885, 0.5607], ["O", 0.5297, 0.7593, 0.1143], ["O", 0.4457, 0.2311, 0.6321], ["O", 0.4835, 0.0855, 0.0212], ["Hf", 0.6124, 0.2975, 0.4369], ["Hf", 0.6154, 0.9557, 0.5806], ["Si", 0.6415, 0.6565, 0.6725], ["Hf", 0.0532, 0.5104, 0.7104], ["O", 0.9208, 0.4761, 0.5421], ["Hf", 0.3073, 0.6316, 0.7241], ["O", 0.8549, 0.0243, 0.3386], ["O", 0.6114, 0.7847, 0.6215], ["O", 0.2202, 0.9536, 0.0124], ["O", 0.6529, 0.8448, 0.9069], ["O", 0.963, 0.6207, 0.7969], ["Hf", 0.0246, 0.9967, 0.4609], ["O", 0.0707, 0.6291, 0.3274], ["Hf", 0.0575, 0.023, 0.989], ["O", 0.7302, 0.4357, 0.3787]]}, "run_times": ["r²SCAN and HSE06 on the channel in our DFT code, 2 runs (3 to 12 atoms): 10 to 58 s each on 16 vCPUs (AMD EPYC).", "melt, quench and vibrations of the glass with PET-MAD, 6 runs (102 atoms): 1,969 to 2,621 s each on 4 vCPUs (AMD EPYC).", "r²SCAN relaxation of the glass in our DFT code, 6 runs (102 atoms): 174 to 953 s each on 16 vCPUs (AMD EPYC, Intel Xeon).", "levels of the glass in our DFT code, once with HSE06 and twice with dielectric-dependent PBE0, 6 runs (102 atoms): 341 to 704 s each on 16 vCPUs (AMD EPYC, Intel Xeon).", "melt and quench of the film with PET-MAD, 16 runs (132 atoms): 1,466 to 2,608 s each on 4 vCPUs (AMD EPYC).", "relaxation of the sheet on the film with PET-MAD and D3, 16 runs (168 atoms): 446 to 769 s each on 4 vCPUs (AMD EPYC).", "r²SCAN+rVV10 relaxation of the stack in our DFT code, 16 runs (168 atoms): 84 to 420 s each on 16 vCPUs (AMD EPYC, Intel Xeon)."]}